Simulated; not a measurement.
{"formula": "Cu2SnS3", "space_group": "Cc", "property": "Seebeck coefficient against doping and temperature", "of": {"carriers": "electrons"}, "method": {"name": "Boltzmann equation at a constant relaxation time, on r²SCAN's bands with spin–orbit coupling", "program": "The DFT code and BoltzTraP2 26.3.1", "known_error": "In our tests on six undoped semimetals at 300 K, it had the wrong sign in four, and missed the measured coefficients by 9 to 177 μV/K. In later tests with the DFT code on ScAs and WSi₂, whose bands overlap by over 1 eV, it had the right signs, and missed their small coefficients by up to 7 μV/K. In our tests on 18 doped crystals with gaps under 1 eV in r²SCAN, it missed 76 measured coefficients by 24 μV/K in the median, and nine in ten by under 100."}, "notes": ["BoltzTraP2 interpolated the bands from 433 k-points that symmetry leaves distinct, and misses further points near the edges by about 2 meV.", "The undoped values hang on the gap, and the coefficient above all on the assumption that electrons and holes have the same relaxation time.", "Each mass is that of one parabolic band with as many electrons and the same conductivity or Seebeck coefficient. Those are of the electrons alone, and count the undoped crystal's own among them.", "The values without an axis are for grains of all orientations side by side. In so low a symmetry the axes are the conductivity's principal ones, which are found anew at each doping and temperature.", "While one sign of carrier conducts, the coefficient depends on how the relaxation time changes with energy, and not on its length. The second set of values has scattering in proportion to the density of states, which in doped crystals missed measurements by more, nearly always falling short, and sometimes had the wrong sign.", "Doping only moves the Fermi level in the static crystal's bands, which is crude at 10²¹ per cm³. Phonon drag and polarons are left out, and whether the crystal can be so doped or so heated isn't calculated.", "The remaining notes are on the crystal's structure and ground state.", "r²SCAN puts Cu's and Ag's filled d levels too high, so such a compound's gap is typically 0.6 to 1.1 eV too narrow, and can close."], "caution": "Some of these results are doubtful; see the notes after them.", "structure": {"cell": {"a": 6.642, "b": 11.503, "c": 6.664, "beta": 109.65}, "sites": [["Cu", "4a", 0, 0.0816, 0], ["Cu", "4a", 0.0091, 0.2478, 0.4991], ["Sn", "4a", 0.0205, 0.4071, 0.0164], ["S", "4a", 0.3707, 0.0904, 0.1166], ["S", "4a", 0.3752, 0.2608, 0.6348], ["S", "4a", 0.4056, 0.4154, 0.135]], "relaxed_in": "r²SCAN", "starting_structure": "a measured one from the Crystallography Open Database"}, "values": {"net_doping_per_cm3": [1e+18, 1e+19, 1e+20, 1e+21], "seebeck_coefficient_microvolt_per_K": {"300 K": [-37, -71, -45, null], "600 K": [-23, -55, -99, null], "900 K": [-24, -39, -120, null]}, "seebeck_coefficient_with_scattering_by_density_of_states_microvolt_per_K": {"300 K": [-76, -25, 29, null], "600 K": [-50, -38, 26, null], "900 K": [-35, -31, 7, null]}, "seebeck_coefficient_by_axis_microvolt_per_K": {"best conducting": {"300 K": [15, -55, -52, null], "600 K": [33, -10, -118, null], "900 K": [15, -5, -139, null]}, "second": {"300 K": [-86, -80, -39, null], "600 K": [-63, -81, -84, null], "900 K": [-47, -58, -108, null]}, "third": {"300 K": [-93, -86, -44, null], "600 K": [-74, -94, -89, null], "900 K": [-62, -72, -107, null]}}, "conductivity_over_relaxation_time_1e18_per_ohm_m_s": {"300 K": [0.91, 1.7, 7.6, null], "600 K": [2.4, 2.6, 7.0, null], "900 K": [4.5, 4.6, 6.8, null]}, "conductivity_over_relaxation_time_by_axis_1e18_per_ohm_m_s": {"best conducting": {"300 K": [1.4, 2.1, 8.3, null], "600 K": [3.2, 3.3, 8.1, null], "900 K": [5.9, 5.9, 8.4, null]}, "second": {"300 K": [0.77, 1.6, 7.4, null], "600 K": [2.1, 2.4, 6.6, null], "900 K": [3.8, 4.0, 6.0, null]}, "third": {"300 K": [0.59, 1.3, 7.0, null], "600 K": [1.8, 2.1, 6.3, null], "900 K": [3.6, 3.8, 5.8, null]}}, "undoped_seebeck_coefficient_microvolt_per_K": {"300 K": -24, "600 K": -18, "900 K": -22}, "undoped_seebeck_coefficient_with_scattering_by_density_of_states_microvolt_per_K": {"300 K": -82, "600 K": -51, "900 K": -36}, "undoped_seebeck_coefficient_by_axis_microvolt_per_K": {"best conducting": {"300 K": 32, "600 K": 38, "900 K": 17}, "second": {"300 K": -81, "600 K": -61, "900 K": -45}, "third": {"300 K": -87, "600 K": -71, "900 K": -61}}, "undoped_conductivity_over_relaxation_time_1e18_per_ohm_m_s": {"300 K": 0.88, "600 K": 2.3, "900 K": 4.5}, "undoped_conductivity_over_relaxation_time_by_axis_1e18_per_ohm_m_s": {"best conducting": {"300 K": 1.4, "600 K": 3.2, "900 K": 5.9}, "second": {"300 K": 0.72, "600 K": 2.1, "900 K": 3.8}, "third": {"300 K": 0.55, "600 K": 1.8, "900 K": 3.6}}, "undoped_carriers_of_each_sign_per_cm3": {"300 K": 3.6e+18, "600 K": 1.5e+19, "900 K": 4.3e+19}, "fermi_level_above_the_conduction_band_bottom_eV": {"300 K": [0.05, 0.1, 0.33, null], "600 K": [0.1, 0.12, 0.29, null], "900 K": [0.14, 0.15, 0.24, null]}, "conductivity_mass_in_electron_masses": {"300 K": [0.15, 0.18, 0.37, null], "600 K": [0.23, 0.24, 0.41, null], "900 K": [0.38, 0.39, 0.49, null]}, "seebeck_mass_in_electron_masses": {"300 K": [0.12, 0.13, 0.33, null], "600 K": [0.17, 0.18, 0.39, null], "900 K": [0.33, 0.34, 0.49, null]}, "highest_power_factor_over_relaxation_time_1e10_W_per_m_K2_s": {"300 K": 6.2, "600 K": 17, "900 K": 27}, "doping_at_that_power_factor_per_cm3": {"300 K": 6e+20, "600 K": 6e+20, "900 K": 7e+20}, "seebeck_coefficient_at_that_power_factor_microvolt_per_K": {"300 K": -50, "600 K": -85, "900 K": -107}, "with_a_coefficient_of_at_least_100_microvolt_per_K": {"highest_power_factor_over_relaxation_time_1e10_W_per_m_K2_s": {"600 K": 14}, "doping_at_that_power_factor_per_cm3": {"600 K": 3e+20}, "seebeck_coefficient_at_that_power_factor_microvolt_per_K": {"600 K": -100}}, "gap_of_these_bands_eV": 0.01}, "ground_state": {"method": "r²SCAN", "program": "dft", "energy_above_hull_meV_per_atom": 19, "magnetic_order": "none"}, "notes_on_the_results": {"notes": ["The undoped crystal's own electrons and holes change the coefficient by 10 μV/K or more up to 10¹⁸ per cm³ at 300 K, up to 10¹⁹ at 600 K and up to 10²⁰ at 900 K, and the second set's often at heavier doping and lower temperature too. Those values hang on the gap, and on giving electrons and holes the same relaxation time. r²SCAN usually makes a gap too narrow. HSE06 gives these bands a gap of 0.57 eV.", "The bands have next to no gap or overlap, against a gap or overlap of under 0.05 eV without spin–orbit coupling. A narrow gap or an overlap can change much with the method, and these results with it.", "Within 0.3 eV of their bottom, the conduction bands have minima at Γ (one valley).", "If the real crystal has a gap, even HSE06 may leave it too narrow or closed, since the structure was relaxed without one, which can move the bonds that set it.", "A null Seebeck coefficient at one doping is where the Fermi level would lie over 0.5 eV beyond the gap, which wasn't calculated.", "The highest power factor is sought among the dopings of 10¹⁷ to 10²¹ per cm³ that give the coefficient the carriers' own sign, and leave the Fermi level within 0.5 eV of the gap. At 300 and 600 K its coefficient is under 100 μV/K in size, so the carriers' own conduction of heat would leave a poor thermoelectric."]}, "run_times": {"this_property": ["r²SCAN+SOC single point with band energies, 4 runs (12 atoms, 240 k-points): from 2.2 min (bands at 26 k-points) to 8.5 min (bands at 186 k-points) on 16 vCPUs (AMD EPYC), summing to 18 min.", "BoltzTraP2, band interpolation and Boltzmann transport (12 atoms, 16 bands, 433 irreducible k-points): 30 s on 4 vCPUs (Intel Xeon).", "BoltzTraP2, band interpolation and search for valleys (12 atoms, 16 bands, 433 irreducible k-points): 24 s on 4 vCPUs (Intel Xeon).", "Together these used 5.0 vCPU-hours."]}}